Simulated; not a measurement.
{"formula": "C5H6LiN3O3", "space_group": "P2_1/c", "property": "band gap under pressure", "method": {"name": "r²SCAN+rVV10, from cells of slightly less and more volume with the shape and atoms relaxed, at 0 K", "program": "dft", "known_error": "In our tests of r²SCAN on nine mostly stiff crystals without moments, the gap's dE/d ln V was on average 1.0 eV from the measured one and its dE/dP 7 meV per GPa, though a soft crystal's error per GPa can be many times that."}, "notes": ["Its molecules, chains or layers are only weakly bound to one another, so the modulus, and any slope per GPa, is rough.", "The remaining notes are on the crystal's structure and ground state.", "The gap in r²SCAN+rVV10 is typically 20 to 30% too narrow, by our tests."], "caution": "Some of these results are doubtful; see the notes after them.", "structure": {"cell": {"a": 14.225, "b": 3.459, "c": 13.005, "beta": 106.45}, "sites": [["Li", "4e", 0.0669, 0.105, 0.4407], ["C", "4e", 0.1624, 0.6446, 0.1479], ["C", "4e", 0.2465, 0.5359, 0.1052], ["C", "4e", 0.2907, 0.2113, 0.4618], ["C", "4e", 0.3475, 0.5777, 0.1635], ["C", "4e", 0.3886, 0.1737, 0.5189], ["O", "4e", 0.0604, 0.5936, 0.3522], ["O", "4e", 0.078, 0.5733, 0.088], ["O", "4e", 0.1805, 0.7022, 0.7397], ["N", "4e", 0.2211, 0.1068, 0.5065], ["N", "4e", 0.376, 0.7194, 0.2635], ["N", "4e", 0.4176, 0.033, 0.618], ["H", "4e", -0.0077, 0.6268, 0.3123], ["H", "4e", 0.1014, 0.6681, 0.3046], ["H", "4e", 0.2676, 0.1725, 0.8812], ["H", "4e", 0.3218, 0.6691, 0.791], ["H", "4e", 0.4455, 0.2605, 0.4827], ["H", "4e", 0.4472, 0.8021, 0.2964]], "relaxed_in": "r²SCAN+rVV10", "starting_structure": "a measured one from the Crystallography Open Database"}, "values": {"gap_slope_with_pressure_meV_per_GPa": -37.9, "gap_slope_with_log_volume_eV": 0.83, "least_direct_gap_slope_with_log_volume_eV": 0.15, "hydrostatic_bulk_modulus_GPa": 22.0}, "ground_state": {"method": "r²SCAN+rVV10", "program": "dft", "energy_above_hull_meV_per_atom": 141, "band_gap_eV": 2.78, "magnetic_order": "none"}, "notes_on_the_results": {"notes": ["With 2% less and more volume (steps of 0.02 in ln V), and the shape and atoms relaxed, the pressure changes by +0.47 and −0.41 GPa, which is a bulk modulus of 22.0 GPa. Each 1% of volume changes a by 0.13%, b by 0.52% and c by 0.37%, and the angles too.", "The r²SCAN+rVV10 gap changes by −17 meV when squeezed and by +17 meV when stretched, so dE/d ln V is 0.83 eV and dE/dP is −37.9 meV per GPa.", "The least direct gap changes by −3 meV when squeezed and by +3 meV when stretched, so its dE/d ln V is 0.15 eV and its dE/dP is −6.6 meV per GPa.", "A slope of under 1 eV in the volume is within the method's error, so even its sign is unsure.", "The remaining notes are on the crystal's structure and ground state.", "Its volume ends 6% smaller than in the measured structure from which it began. The calculation leaves out thermal and zero-point expansion."]}, "run_times": {"this_property": ["r²SCAN+rVV10 relaxation in a fixed cell, 9 runs (72 atoms, 72 k-points): from 20 s (2 steps) to 1.9 min (9 steps) on 16 vCPUs, summing to 7.7 min.", "r²SCAN+rVV10 single point with band energies, 3 runs (72 atoms, 20 k-points): from 12 s (bands at 32 k-points) to 17 s (bands at 54 k-points) on 16 vCPUs (AMD EPYC), summing to 45 s.", "Together these used 2.3 vCPU-hours."]}}